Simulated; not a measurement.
{"fragment": "CH2CCHCC", "formula": "C5H3", "face": "RhAl(110)", "about": "Part of a network of reactions for the thermal atomic layer deposition of RhAl on itself. The slab was cut from the crystal at rev-vdW-DF2's lattice (a = 2.990 Å), and is 6.4 Å thick, with its lowest 50% of atoms held and Al and Rh outermost. In rev-vdW-DF2 it had the lowest surface energy of 8 endings of 5 low-index faces that aren't polar, each in its smallest cell, at chemical potentials midway between those of the film's equilibria with its two neighbouring solids. In rev-vdW-DF2's tests of this slab with Cl, CO and an adatom, a finer k-mesh than the energies' moved an energy of adsorption by up to 0.04 eV (2.3%), a wider cell (where the site was the same) by 0.009 eV (0.5%), and more held layers by 0.06 eV (3.7%), where the percentages are of those energies' mean size.", "method": "Plane-wave PAW DFT. rev-vdW-DF2 made the structures and vibrations, from starts that learned potentials proposed, and r²SCAN+rVV10, optB88-vdW and RPBE are single points on those structures. optB88-vdW is close kin to rev-vdW-DF2, so their agreement shows little, and RPBE has no dispersion, so it binds large fragments too weakly. A star marks what is adsorbed. Each fragment is alone in its cell on a clean face, where a film that grows is crowded and rough. Energies are electronic, with no zero-point energy unless they say so. The slab is Al32Rh32, with its lowest 32 atoms held, in a cell of 1.01 nm² by 22.5 Å, with a dipole correction. Its k-mesh is 2×2 shifted for structures and 3×3 for energies, which are extrapolated from a Gaussian smearing of 0.2 eV. Each energy had a search for lower electronic states. rev-vdW-DF2's also tested for a magnet, and the other methods have spin only where it found one. Free molecules and solids were relaxed in rev-vdW-DF2 too, in cells and meshes of their own, and each method has one cutoff for them and the slab. Atoms count as bonded within 1.22 times the sum of their covalent radii plus 0.1 Å, and hollows of different stacking aren't told apart. Wavenumbers are with the slab held still, so by the reduced mass the stretch of a bond to one of its atoms is too low, by up to about half where that atom is much the lighter.", "search": "The learned potential PET-MAD relaxed 112 starts, which were made by docking it at random sites. It then tried 96 changes to the lowest. Another learned potential relaxed 144 more starts. DFT relaxed 5 of the proposed structures.", "known_errors": ["Against 9 binding energies of H, O and small molecules on Ru, Rh and Ir, derived from measurements, the mean absolute error was 0.33 eV (29% of the mean size) in rev-vdW-DF2, 0.49 (43%) in r²SCAN+rVV10, 0.33 (29%) in optB88-vdW and 0.29 (25%) in RPBE. In rev-vdW-DF2, all of them were too strong. RPBE's error is mostly that of NH₃ and two alkanes, which it binds too weakly or not at all. In rev-vdW-DF2, 7 differences between them of over 0.2 eV (0.61 on average) were 25% off, and 100% had the right sign. So rev-vdW-DF2 missed our pass mark (0.2 eV and 25%, with differences under 50% off and 85% right in sign). Trends between faces are barely tested. No measured case had a halogen, a precursor or a large ligand, or was on Mo or a compound.", "A random 75 early fragments were searched again, about three times as hard and from another seed. In rev-vdW-DF2 that found a state over 0.1 eV lower (3% of a mean formation energy) in 6 of them, by at most 0.8 eV. The larger ones among them had had about 50 to 65 starts on PET-MAD, where later ones have 112."], "first_starts_that_became_something_else_on_PET-MAD": {"cyclo[C(CH2)CCCH]*": 1}, "formation_energy_eV": {"reaction": "5 CH4(g) → CH2CCHCC* + 8.5 H2(g)", "rev-vdW-DF2": 7.05, "r²SCAN+rVV10": 7.79, "optB88-vdW": 7.05, "RPBE": 8.69, "range": "1.64 eV, 21% of their mean size (0.74 eV without RPBE)", "signs": "agree"}, "in_rev-vdW-DF2": {"bonded": "C to 1 Al and 2 Rh; C to 1 Al and 1 Rh (×2); C to 1 Al; C to 1 Rh", "bonds_to_the_slab_Å": {"C1–Al(s)": [1.99], "C1–Rh(s)": [2.16, 2.21], "C2–Rh(s)": [2.11], "C2–Al(s)": [2.34], "C3–Al(s)": [2.3], "C5–Al(s)": [2.04], "C5–Rh(s)": [2.33], "C6–Rh(s)": [2.26]}, "own_bonds_Å": {"C1–C2": 1.35, "C2–C3": 1.39, "C3–H4": 1.1, "C3–C5": 1.47, "C5–C6": 1.42, "C6–H7": 1.1, "C6–H8": 1.09}, "bader_charge_e": -1.96, "bader_charges_e": {"C1": -0.73, "C2": -0.4, "C3": -0.18, "H4": 0.06, "C5": -0.65, "C6": -0.12, "H7": 0.02, "H8": 0.03}, "work_function_eV": {"clean": 5.05, "with_it": 4.76}, "d_band_centre_of_the_bonded_atoms_when_clean_eV": -1.61, "largest_move_of_a_slab_atom_Å": 0.39, "wavenumbers_cm-1": "164 213 215 309 331 344 403 428 439 487 571 717 763 896 906 1035 1126 1207 1309 1435 1581 2986 2995 3074", "poses_and_their_eV_above_it_on_the_structures_mesh": [["C to 1 Al and 2 Rh; C to 1 Al and 1 Rh (×2); C to 1 Al; C to 1 Rh", 0.0], ["C to 1 Al and 2 Rh; C to 1 Al and 1 Rh (×2); C to 1 Rh", 0.11], ["C to 1 Al and 2 Rh; C to 1 Al and 1 Rh; C to 1 Rh (×2)", 0.12]], "structure_Å": "C1 0.00 0.00 1.36; C2 0.59 -1.19 1.57; C3 1.54 -2.07 2.10; H4 2.15 -1.74 2.95; C5 1.61 -3.46 1.65; C6 2.62 -4.32 2.13; H7 3.39 -3.93 2.81; H8 2.39 -5.38 2.26; Al(s) -1.44 0.96 0.37; Rh(s) 1.28 0.84 -0.17; Rh(s) -0.49 -1.47 -0.22; Al(s) 2.23 -1.59 -0.05; Al(s) 0.33 -3.97 0.14; Rh(s) 3.05 -4.07 -0.07"}, "run_times": ["a search for a fragment's poses with the learned potential PET-MAD (72 atoms): 415 s on 16 vCPUs (Intel Xeon).", "relaxations with a learned potential, and not DFT (72 atoms): 21 s on one shared H100.", "rev-vdW-DF2 relaxation of a slab, 6 runs (64 to 72 atoms): 21 to 183 s each on 16 vCPUs (AMD EPYC, Intel Xeon).", "rev-vdW-DF2 single point on a slab, with a search for lower electronic states, 3 runs (64 to 72 atoms): 12 to 280 s each on 16 vCPUs (AMD EPYC, Intel Xeon).", "r²SCAN+rVV10 single point on a slab, with a search for lower electronic states, 2 runs (64 to 72 atoms): 55 to 113 s each on 16 vCPUs (AMD EPYC).", "optB88-vdW single point on a slab, with a search for lower electronic states, 2 runs (64 to 72 atoms): 19 to 57 s each on 16 vCPUs (AMD EPYC).", "RPBE single point on a slab, with a search for lower electronic states, 2 runs (64 to 72 atoms): 16 to 19 s each on 16 vCPUs (AMD EPYC).", "rev-vdW-DF2 force constants of an adsorbate by finite differences in the DFT code, 2 runs (72 atoms): 195 to 273 s each on 16 vCPUs (AMD EPYC)."]}